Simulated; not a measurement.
{"material": "amorphous SiO₂/largely crystalline HfO₂ with an oxide layer of 75% Be and 25% Tb", "family": "dipole layers between amorphous silica and largely crystalline hafnia", "design": {"dopant": "Be", "codopant": "Tb", "share": 25}, "added_cations_1e14_per_cm2": {"Be": 5.44, "Tb": 1.81}, "method": "Learned potentials made this structure. NEP89 quenched the two films, and PET-MAD relaxed them, and then, with every mass set to 25 u, melted the middle of the stack at 5000 K, held it at 3200 K for 4.5 ps, cooled it to 1400 K in 9 ps and then to 100 K, and relaxed it. r²SCAN in our DFT code at 500 eV (PAW, Γ point, dipole correction) then relaxed it for up to 12 steps, towards 0.12 eV/Å. Atoms tagged 0 stayed where the potentials put them, and those tagged 2 moved as one body. The undoped stacks' and crystalline oxides' values were calculated beforehand in our DFT code, with the same PAW files. A threshold shift is the vacuum step of a blank, which is the same stack with a layer of HfO₂, less this stack's. The learned potential is poor for open 4f shells, so it melted Y in place of Tb, and only the DFT relaxation tells the two apart. There Tb is trivalent, with its 4f electrons held in the core, so their levels are left out of the gap.", "check_against_measurements": "This method missed its check: for six elements, differences between mean shifts were 0.32 V off, where 0.25 was allowed and predicting no change gives 0.44. That supports a large change's direction, and not its size. The other quantities are unchecked. No measured shift was compared for Be. No measured shift was compared for Tb.", "limits": "There is no silicon channel, gate metal or fixed charge, and the layer was put at the interface by hand. The potentials have no explicit long-range electrostatics. PET-MAD's energies favour large dipoles more than r²SCAN's do, so it probably exaggerates differences between layers. The slab's free faces can set its gap. The melt's height is fixed by an assumed volume for each oxide, which the added thickness mostly repeats.", "note": "This is one small glass. Its step scatters from glass to glass by 0.6 to 1.2 V, depending on the layer, so only the mean of many is a prediction. A state's shares are as our DFT code divides it among the atoms, and another division would give other shares.", "caution": "Some of these results are doubtful; see the notes after them.", "zero_of_the_shifts": "The blank only adds HfO₂ to HfO₂, which should shift nothing, yet its vacuum step lies 0.26 ± 0.05 V from that of the stack with no layer, for an unknown cause. So the zero of these shifts is unsure by about that much, and those from the blank were mostly more negative than the measured ones. This layer's mean shift is negative from the blank and positive from the stack with no layer, so the calculation doesn't show which way it moves a threshold.", "threshold_shift_of_all_cells_V": {"mean": -0.131, "standard_error": 0.073, "cells": 128, "mean_from_the_stack_with_no_layer": 0.133}, "r2SCAN": {"vacuum_step_hafnia_less_silica_eV": -0.762, "slab_gap_eV": 4.336, "highest_filled_state_shares": {"Si": 0.0, "O": 0.95, "Hf": 0.05, "Be": 0.0, "Tb": 0.0}, "lowest_empty_state_shares": {"Si": 0.0, "O": 0.39, "Hf": 0.59, "Be": 0.01, "Tb": 0.0}, "threshold_shift_V": -1.33, "largest_force_left_eV_per_angstrom": 0.087, "dopants": {"Be": {"effective_coordination_number": 3.1, "oxygen_bond_angstrom": 1.57, "share_of_its_oxygens_on_Si": 0.67, "share_of_its_oxygens_on_Hf": 0.47}, "Tb": {"effective_coordination_number": 5.39, "oxygen_bond_angstrom": 2.281, "share_of_its_oxygens_on_Si": 0.75, "share_of_its_oxygens_on_Hf": 0.33}}, "Si_O_Si_bridges": 40, "oxygens_on_one_Si": 16, "O_O_bonds": 0}, "structure_from_the_learned_potentials": {"cell_angstrom": [10.5, 10.5, 28.0], "elements": "Si O Si Si Si O O O O Si O O Si O O O O O Si O O Si O O Si Si O Si O Si O O O O Si O O Si O Si O O O Si Si O Si Si Si O Si O O O Si O O O O O O O O Si O O O O O Si O O O Hf Hf Hf Hf Hf Hf O Hf O Hf O O O O O Hf Hf O O O O Hf O O O Hf O O O O O Hf O O O O Hf Hf Hf Hf O O O O O O O O Hf O Hf O O O Hf O O O O Hf O O O O Hf O Hf O O Hf O O O O Be Tb O Be Be O Be Be O O O Tb Be O", "tags": "11110110001110111110001100100110001001000111100100111100011001000011011112122121111121212221122221111212121121221211221111211221112211222222122211111111111111111", "positions_angstrom": [[6.169, 8.248, 11.425], [6.494, 6.774, 12.026], [10.114, 7.793, 14.609], [2.175, 7.012, 9.356], [8.864, 7.868, 6.344], [10.371, 2.14, 11.926], [1.203, 5.821, 9.693], [5.533, 2.681, 6.681], [7.373, 4.471, 6.042], [2.384, 2.802, 8.897], [0.989, 7.623, 15.514], [8.989, 3.649, 10.369], [5.65, 5.372, 11.751], [10.433, 10.126, 8.572], [6.862, 9.551, 12.123], [8.795, 1.145, 9.807], [6.594, 8.144, 9.858], [3.498, 1.923, 9.677], [8.061, 7.586, 9.412], [9.747, 3.645, 5.393], [7.304, 3.575, 8.486], [9.928, 2.061, 5.773], [2.606, 9.973, 12.399], [9.76, 9.251, 14.172], [4.35, 5.27, 8.801], [6.373, 3.944, 7.192], [2.134, 7.9, 10.781], [0.784, 9.171, 7.56], [3.167, 4.187, 8.682], [3.204, 9.051, 11.217], [0.67, 4.677, 12.027], [6.188, 0.344, 5.663], [8.029, 0.079, 7.508], [1.421, 7.861, 8.246], [1.108, 3.193, 11.567], [2.064, 2.247, 7.434], [4.922, 0.519, 8.015], [6.667, 4.074, 14.105], [10.311, 8.581, 6.423], [8.949, 4.845, 6.174], [3.718, 6.763, 8.881], [1.509, 0.043, 14.717], [9.218, 8.18, 10.313], [8.526, 4.482, 9.048], [4.49, 0.68, 9.56], [1.906, 10.106, 6.877], [2.13, 1.106, 6.3], [9.038, 2.153, 11.017], [5.07, 1.144, 6.515], [5.334, 5.141, 7.533], [6.461, 0.644, 12.068], [5.542, 7.646, 15.44], [5.727, 0.862, 10.619], [8.235, 5.936, 9.735], [7.746, 10.481, 5.902], [3.649, 1.097, 5.717], [9.071, 6.394, 5.669], [5.296, 5.104, 10.169], [6.655, 4.27, 12.475], [9.815, 1.931, 7.402], [0.899, 1.515, 5.302], [3.58, 9.883, 9.898], [9.45, 4.824, 7.731], [9.256, 0.728, 8.341], [8.181, 7.773, 7.829], [7.981, 8.925, 5.463], [4.285, 5.316, 12.58], [7.942, 1.581, 12.156], [8.751, 1.072, 5.185], [2.702, 9.754, 14.016], [4.584, 8.384, 11.711], [1.173, 2.967, 9.939], [5.536, 9.215, 18.213], [7.041, 9.08, 22.386], [4.958, 7.454, 17.454], [8.791, 6.496, 21.287], [5.288, 1.244, 21.284], [3.529, 4.732, 18.724], [5.289, 6.493, 21.288], [5.18, 3.646, 14.612], [6.934, 4.955, 18.642], [6.955, 1.036, 16.783], [1.77, 2.084, 16.756], [2.301, 3.363, 18.109], [1.788, 10.375, 22.755], [8.549, 6.297, 19.206], [0.044, 5.087, 20.807], [2.009, 6.211, 19.197], [0.04, 9.082, 22.386], [1.789, 6.494, 21.291], [0.036, 10.336, 20.802], [1.755, 0.605, 19.044], [8.048, 3.785, 17.351], [3.538, 10.331, 20.8], [0.04, 3.83, 22.388], [7.041, 2.357, 20.996], [1.787, 2.68, 22.812], [5.271, 6.349, 19.13], [8.99, 7.424, 17.708], [0.316, 8.397, 18.153], [6.998, 6.564, 17.184], [8.791, 7.931, 22.814], [8.851, 7.186, 15.521], [5.289, 10.372, 22.757], [6.942, 0.141, 18.604], [0.041, 7.613, 20.996], [8.445, 9.263, 18.23], [2.884, 2.664, 15.226], [8.788, 10.373, 22.761], [3.656, 10.324, 18.625], [8.791, 1.245, 21.286], [3.54, 9.08, 22.385], [10.371, 10.274, 18.714], [1.789, 7.934, 22.815], [5.232, 1.041, 19.213], [5.316, 3.872, 18.442], [7.042, 10.33, 20.801], [3.539, 7.606, 20.999], [3.494, 6.003, 17.058], [9.383, 1.184, 14.704], [3.153, 8.522, 17.703], [3.289, 4.027, 13.76], [0.039, 2.364, 20.993], [9.249, 4.85, 15.933], [7.207, 5.361, 14.918], [7.041, 7.607, 20.997], [8.787, 5.122, 22.758], [1.678, 7.026, 17.451], [8.78, 1.172, 18.987], [3.505, 0.92, 17.015], [5.29, 2.68, 22.811], [3.536, 5.079, 20.805], [8.868, 1.897, 16.588], [4.194, 9.997, 14.679], [7.037, 5.081, 20.803], [3.539, 2.357, 20.997], [5.288, 5.122, 22.76], [3.538, 3.829, 22.388], [8.791, 2.681, 22.814], [1.787, 1.246, 21.283], [10.395, 5.953, 17.186], [5.29, 7.932, 22.811], [7.04, 3.828, 22.386], [1.789, 5.123, 22.767], [2.458, 2.877, 12.372], [10.427, 3.206, 16.402], [0.217, 6.941, 13.318], [8.444, 1.872, 13.751], [10.36, 6.57, 11.133], [7.688, 2.897, 14.621], [0.558, 5.238, 13.516], [4.485, 8.442, 14.662], [5.737, 1.182, 13.352], [6.88, 6.729, 15.55], [10.448, 0.041, 14.535], [2.007, 5.436, 14.279], [3.009, 8.077, 14.128], [9.859, 4.646, 14.189], [5.039, 1.49, 15.419], [1.915, 6.985, 14.355], [0.039, 0.749, 16.996]]}, "structure_after_r2SCAN": {"cell_angstrom": [10.5, 10.5, 28.0], "elements": "Si O Si Si Si O O O O Si O O Si O O O O O Si O O Si O O Si Si O Si O Si O O O O Si O O Si O Si O O O Si Si O Si Si Si O Si O O O Si O O O O O O O O Si O O O O O Si O O O Hf Hf Hf Hf Hf Hf O Hf O Hf O O O O O Hf Hf O O O O Hf O O O Hf O O O O O Hf O O O O Hf Hf Hf Hf O O O O O O O O Hf O Hf O O O Hf O O O O Hf O O O O Hf O Hf O O Hf O O O O Be Tb O Be Be O Be Be O O O Tb Be O", "tags": "11110110001110111110001100100110001001000111100100111100011001000011011112122121111121212221122221111212121121221211221111211221112211222222122211111111111111111", "positions_angstrom": [[6.064, 8.107, 11.418], [6.308, 6.639, 12.07], [9.736, 7.527, 14.621], [2.159, 6.958, 9.317], [8.864, 7.868, 6.344], [10.285, 2.021, 11.866], [1.185, 5.766, 9.629], [5.533, 2.681, 6.681], [7.373, 4.471, 6.042], [2.384, 2.802, 8.897], [0.609, 7.38, 15.527], [8.909, 3.585, 10.382], [5.454, 5.245, 11.79], [10.433, 10.126, 8.572], [6.821, 9.392, 12.071], [8.715, 1.103, 9.787], [6.514, 7.977, 9.856], [3.484, 1.912, 9.681], [8.024, 7.551, 9.409], [9.747, 3.645, 5.393], [7.304, 3.575, 8.486], [9.928, 2.061, 5.773], [2.41, 9.889, 12.347], [9.411, 8.967, 14.112], [4.35, 5.27, 8.801], [6.373, 3.944, 7.192], [2.07, 7.829, 10.754], [0.784, 9.171, 7.56], [3.167, 4.187, 8.682], [3.104, 9.016, 11.184], [0.515, 4.586, 11.946], [6.188, 0.344, 5.663], [8.029, 0.079, 7.508], [1.421, 7.861, 8.246], [0.979, 3.107, 11.5], [2.064, 2.247, 7.434], [4.922, 0.519, 8.015], [6.355, 3.816, 14.053], [10.311, 8.581, 6.423], [8.949, 4.845, 6.174], [3.718, 6.763, 8.881], [1.132, -0.147, 14.629], [9.144, 8.189, 10.32], [8.534, 4.456, 9.058], [4.426, 0.635, 9.548], [1.906, 10.106, 6.877], [2.13, 1.106, 6.3], [8.918, 2.083, 11.025], [5.07, 1.144, 6.515], [5.334, 5.141, 7.533], [6.371, 0.467, 12.072], [5.05, 7.286, 15.388], [5.625, 0.743, 10.648], [8.261, 5.913, 9.737], [7.746, 10.481, 5.902], [3.649, 1.097, 5.717], [9.071, 6.394, 5.669], [5.211, 5.045, 10.188], [6.395, 4.051, 12.435], [9.815, 1.931, 7.402], [0.899, 1.515, 5.302], [3.472, 9.858, 9.865], [9.45, 4.824, 7.731], [9.256, 0.728, 8.341], [8.181, 7.773, 7.829], [7.981, 8.925, 5.463], [4.087, 5.194, 12.622], [7.806, 1.475, 12.133], [8.751, 1.072, 5.185], [2.353, 9.57, 13.95], [4.485, 8.359, 11.689], [1.12, 2.921, 9.878], [5.069, 8.806, 18.088], [6.54, 8.555, 22.323], [4.479, 7.026, 17.41], [8.29, 5.971, 21.224], [4.787, 0.719, 21.221], [3.066, 4.282, 18.641], [4.788, 5.968, 21.225], [4.893, 3.353, 14.571], [6.47, 4.521, 18.559], [6.533, 0.684, 16.752], [1.346, 1.721, 16.558], [1.854, 2.921, 17.982], [1.286, 9.85, 22.692], [8.072, 5.829, 19.136], [-0.457, 4.562, 20.744], [1.525, 5.72, 19.132], [-0.461, 8.558, 22.323], [1.288, 5.969, 21.228], [-0.465, 9.811, 20.739], [1.285, 0.131, 19.046], [7.644, 3.418, 17.303], [3.036, 9.806, 20.737], [-0.461, 3.305, 22.325], [6.54, 1.832, 20.933], [1.286, 2.156, 22.749], [4.785, 5.888, 19.064], [8.533, 6.996, 17.669], [-0.154, 7.948, 18.15], [6.523, 6.18, 17.121], [8.29, 7.406, 22.75], [8.478, 6.905, 15.489], [4.788, 9.848, 22.694], [6.471, -0.299, 18.534], [-0.46, 7.088, 20.933], [7.983, 8.837, 18.165], [2.563, 2.418, 15.15], [8.286, 9.848, 22.698], [3.161, 9.908, 18.544], [8.29, 0.72, 21.223], [3.039, 8.555, 22.322], [9.921, 9.84, 18.652], [1.288, 7.409, 22.752], [4.748, 0.583, 19.146], [4.852, 3.443, 18.258], [6.54, 9.805, 20.738], [3.038, 7.081, 20.936], [3.025, 5.573, 16.99], [8.959, 0.854, 14.702], [2.687, 8.088, 17.674], [3.03, 3.877, 13.782], [-0.462, 1.839, 20.93], [8.845, 4.465, 15.779], [6.85, 5.13, 14.832], [6.539, 7.082, 20.934], [8.285, 4.597, 22.695], [1.215, 6.591, 17.417], [8.317, 0.73, 18.924], [3.011, 0.514, 16.929], [4.788, 2.156, 22.748], [3.035, 4.554, 20.742], [8.459, 1.537, 16.632], [3.842, 9.748, 14.633], [6.536, 4.556, 20.74], [3.038, 1.832, 20.934], [4.786, 4.597, 22.697], [3.037, 3.304, 22.325], [8.29, 2.156, 22.751], [1.286, 0.721, 21.22], [9.95, 5.546, 17.087], [4.789, 7.407, 22.748], [6.539, 3.303, 22.323], [1.288, 4.598, 22.704], [2.322, 2.78, 12.314], [10.004, 2.828, 16.29], [-0.079, 6.706, 13.335], [8.115, 1.647, 13.765], [10.379, 6.608, 11.098], [7.453, 2.742, 14.613], [0.278, 5.03, 13.453], [4.062, 8.17, 14.618], [5.699, 0.908, 13.426], [6.383, 6.408, 15.525], [10.047, -0.234, 14.507], [1.703, 5.241, 14.275], [2.577, 7.89, 14.024], [9.6, 4.355, 14.082], [4.677, 1.206, 15.442], [1.504, 6.784, 14.323], [-0.366, 0.359, 16.952]]}, "notes_on_the_results": {"known_limit": "Where our DFT code holds a lanthanide's 4f shell in the core, it uses pslibrary's PAW files with an added f projector. That projector was set by agreement with VASP, so a repeat in VASP isn't wholly independent. "}, "run_times": ["melt and quench of 2 cells with the learned potential PET-MAD, 64 runs (161 atoms): 2,638 to 6,477 s each on 4 vCPUs (AMD EPYC, Intel Xeon).", "r²SCAN relaxation in our DFT code, 128 runs (161 atoms): 132 to 972 s each on 16 vCPUs (AMD EPYC, Intel Xeon).", "HSE06 single point in our DFT code, 4 runs (161 atoms): 801 to 875 s each on 16 vCPUs (AMD EPYC, Intel Xeon)."]}